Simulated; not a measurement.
{"property": "adsorption energy", "adsorbate": "imidazole", "adsorbate_name": "imidazole", "adsorbate_formula": "C3H4N2", "surface": "bare Ru(0001)", "series": ["Adsorption of aromatic rings on bare Ru(0001), changing the ring", "Adsorption of imidazole on the close-packed faces of bare metals, changing the metal", "Adsorption of imidazole on the metals, nitrides and oxides that meet in selective deposition, changing the surface", "Adsorption of imidazole on Ru(0001), changing how the surface is ended"], "definition": "The energy of the slab with one adsorbate, less those of the relaxed clean slab and the free adsorbate, so that a negative one means binding. It has no zero-point, thermal or spin–orbit term.", "method": "Plane-wave PAW DFT, with a dipole correction and Gaussian smearing of 0.2 eV, extrapolated to none. r²SCAN+rVV10 relaxed the slabs at a cutoff of 570 eV with a shifted 2×2 mesh, and their energies are single points with a shifted 3×3 mesh. rev-vdW-DF2 and vdW-DF2 each relaxed the lowest structure and its references again, with no search of its own (so a looser form may be lower in it) and with the slab scaled to its own lattice, at 510 eV (570 for vdW-DF2). The free adsorbate is in a box, at Γ with 0.01 eV of smearing, relaxed from a conformer that the learned potential OrbMol chose. The DFT code's cutoffs are the middle of a smooth edge, and its single points have its search for lower electronic states. The slab's runs have no spin.", "slab": "The slab was cut from the bulk crystal, with 4 atomic layers. The lowest 2 are held at the bulk's places. Its cell has 64 Ru, and one adsorbate on one side, which is 0.99 per nm².", "search": "The learned potential PET-MAD with D3 and another learned potential proposed poses from 240 starts and 48 further moves. DFT took a few steps in 10 trials, and went on to relax 4. The search was for the whole molecule, and didn't look for its reactions, whose products may lie much lower. Starts were put in contact, so a barrier may lie between the gas and a structure here.", "known_errors": "Against 16 measured energies of NH₃ and small organic molecules on Cu, Ag, Au and Pt, r²SCAN+rVV10 failed our check. It missed them by 0.22 eV on average (31% of their mean), always binding too strongly, and changes between like cases by 0.22 eV (42%). The other methods' errors in the energies were 11% in rev-vdW-DF2, 34% in vdW-DF2 and 55% in RPBE (4 cases). Against the RPA on its own structures, on Cu, Ru, Mo and TiN, r²SCAN+rVV10 bound molecules more strongly by 0.42 eV on average (44%, in 38 cases), and atoms and radicals by 0.45 eV (12%, in 17). rev-vdW-DF2 did so by 21% and 13%. In 70 random cases, two searches that were at least as thorough as this one differed by over 0.05 eV in five (by up to 1.2 eV, or about 50%), and in a sixth only one of them found a minimum with the molecule whole. So a lower structure is missed in a few per cent or more. In 25 cases, 1.3 to 2 times the area moved the energy by 0.02 eV on average (1%), and 0.19 at most. On ten metallic faces two more held layers moved CO's and O's energies by 0.06 eV on average (2%), and by 0.13 at most.", "adsorption_energy_eV": {"r²SCAN+rVV10": -2.03, "rev-vdW-DF2": -1.75, "vdW-DF2": -1.08}, "agreement": "The 3 functionals agree on the sign. They span 0.95 eV, or 47% of r²SCAN+rVV10's value.", "log10_of_the_desorption_rate_per_s": {"about": "Only an estimate, which takes the binding energy for the barrier. Its prefactor of 1e16 per second is assumed, and could be off by two or three powers of ten. Each 0.1 eV of error in the energy is about another, and r²SCAN+rVV10 mostly binds too strongly, so the true rate is probably higher, and may lie outside the range. A reaction may come first.", "150 °C": {"r²SCAN+rVV10": -8, "range_over_the_functionals": [-8, 3]}, "300 °C": {"r²SCAN+rVV10": -2, "range_over_the_functionals": [-2, 7]}}, "in_r²SCAN+rVV10": {"geometry": {"about": "A bond here is a distance within 0.4 Å of the sum of two covalent radii, or 0.3 Å with H.", "binding": "3 of its C are each bonded to 1 Ru of the surface; 2 of its N are each bonded to 1 Ru of the surface.", "bonds_to_the_surface": {"adsorbate C (which had bonds to 1 C, 1 H and 1 N) to surface Ru": {"ang": [2.16, 2.27], "bond_index_ICOBI": [0.46, 0.35]}, "adsorbate N (which had bonds to 2 C) to surface Ru": {"ang": [2.14], "bond_index_ICOBI": [0.39]}, "adsorbate N (which had bonds to 2 C and 1 H) to surface Ru": {"ang": [2.15], "bond_index_ICOBI": [0.33]}, "adsorbate C (which had bonds to 1 H and 2 N) to surface Ru": {"ang": [2.25], "bond_index_ICOBI": [0.33]}}, "height_of_its_lowest_C_over_the_outermost_Ru_ang": 2.03, "its_most_changed_bonds_free_and_adsorbed_ang": {"C–N": [[1.374, 1.462], [1.361, 1.444], [1.311, 1.366], [1.372, 1.416]], "C–C": [[1.368, 1.433]], "N–H": [[1.005, 1.015]]}, "largest_move_in_the_slab_but_for_H_ang": {"Ru": 0.14}, "shortest_distance_to_its_periodic_images_ang": 6.76}, "parts_of_the_energy_eV": {"straining_the_slab": 0.26, "straining_the_adsorbate": 1.44, "joining_the_two_in_those_shapes": -3.73}, "rVV10's_term_within_the_whole_eV": -0.59, "bader_charges_e": {"net_on_the_adsorbate's_atoms": -0.41, "at_its_closest_bonds_before_and_after": {"adsorbate N (which had bonds to 2 C)": [-1.19, -1.05], "adsorbate N (which had bonds to 2 C and 1 H)": [-1.3, -1.1], "adsorbate C (which had bonds to 1 H and 2 N)": [1.07, 0.65], "adsorbate C (which had bonds to 1 C, 1 H and 1 N)": [0.37, 0.17]}}, "dipole_of_the_free_adsorbate_debye": 3.76, "work_function_clean_and_covered_eV": [5.15, 4.08], "d_band_centre_of_the_clean_site_from_the_fermi_level_eV": {"Ru": -1.59}, "other_relaxed_structures": [{"binding": "1 of its N is bonded to 1 Ru of the surface.", "closest_bonds": ["adsorbate N (which had bonds to 2 C) to surface Ru, 2.14 Å"], "energy_from_the_same_zero_eV": -1.58}], "structure": {"about": "In Å, from the slab's nearest atom, with z along the outward normal.", "cell_ang": [[10.788, 0.0, 0.0], [-5.394, 9.343, 0.0], [0.0, 0.0, 27.0]], "adsorbate": ["C -1.29 -1.35 2.07", "C -0.55 -2.58 2.05", "N 0.86 -2.18 2.00", "C 0.85 -0.74 1.95", "N -0.41 -0.24 2.08", "H -2.27 -1.22 2.51", "H -0.77 -3.47 2.61", "H 1.50 -2.62 2.66", "H 1.71 -0.22 2.37"], "nearest_atoms_of_the_slab": ["Ru 0.00 0.00 0.00", "Ru 1.35 -2.40 -0.08", "Ru -1.35 -2.38 0.05", "Ru 2.72 0.00 -0.09", "Ru -2.74 -0.03 -0.11", "Ru -0.03 -4.74 -0.11", "Ru -4.08 -2.38 -0.10", "Ru -1.37 2.32 -0.09", "Ru -2.72 -4.71 -0.09", "Ru 1.35 2.35 -0.10", "Ru 2.70 -4.72 -0.10", "Ru 4.06 -2.38 -0.09"]}}, "as_the_other_functionals_relaxed_it": {"rev-vdW-DF2": {"lattice_longer_by_percent": 0.5, "bond_from_its_C_to_Ru_ang": 2.17}, "vdW-DF2": {"lattice_longer_by_percent": 3.6, "binding": "1 of its N is bonded to 1 Ru of the surface.", "bond_from_its_N_to_Ru_ang": 2.24}}, "orbital_levels_from_the_vacuum_eV": {"about": "An empty level within 1.2 eV of the vacuum is left out.", "r²SCAN+rVV10": {"free_adsorbate": {"highest_filled": -5.85}}}, "runs_below": "They are those on the slab with its adsorbate, and any that ran out of memory. The references' had like inputs, and are left out with their warnings. The first steps were stopped after six on purpose, which the DFT code can call a failure.", "run_times": ["relaxations with a learned potential, and not DFT (73 atoms): 25 s on one shared H100.", "search for poses with the learned potential PET-MAD-S 1.6.0 and D3 (73 atoms): 728 s on 16 vCPUs (AMD EPYC).", "r²SCAN+rVV10 first steps from several poses in the DFT code, 3 runs (73 atoms): 440 to 1,033 s each on 8 vCPUs (AMD EPYC).", "r²SCAN+rVV10 relaxation, 3 runs (73 atoms): 87 to 313 s each on 8 vCPUs (AMD EPYC).", "r²SCAN+rVV10 single point, 2 runs (73 atoms): 355 to 848 s each on 8 vCPUs (AMD EPYC).", "rev-vdW-DF2 relaxation (73 atoms): 188 s on 8 vCPUs (AMD EPYC).", "rev-vdW-DF2 single point (73 atoms): 121 s on 8 vCPUs (AMD EPYC).", "vdW-DF2 relaxation (73 atoms): 1,376 s on 8 vCPUs (AMD EPYC).", "vdW-DF2 single point (73 atoms): 118 s on 8 vCPUs (AMD EPYC)."]}